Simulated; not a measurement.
{"formula": "YHfCu6", "space_group": "Pmm2", "property": "Bader charges", "method": {"name": "r²SCAN, with Bader's analysis of the density", "program": "our DFT code", "known_error": "In our tests on over 100 crystals, our DFT code's and VASP's mean charges of an element differed by 0.01 e in the median, and by about 0.3 e at most, in perchlorates, where our DFT code's match a calculation with all the electrons."}, "notes": ["Sites are numbered by element in the order of the structure's list, and are given only where an element's atoms differ by 0.05 e or more.", "A Bader charge is not an oxidation state: in a salt it's usually smaller, and in an alloy it also counts how the atoms share the space.", "Our own script averages the atoms' charges, and gives any maximum of the density on a bond between two like atoms of a non-metal or metalloid to those atoms.", "Electrons between the atoms, as in an electride, count as an atom's unless the density has a maximum there.", "The values leave out spin–orbit coupling."], "values": {"mean_charges_e": {"Y": 1.68, "Hf": 1.56, "Cu": -0.54}, "charges_of_unlike_sites_e": {"Cu1": -0.5, "Cu2": -0.53, "Cu3": -0.53, "Cu4": -0.58}, "mean_basin_volumes_Å3": {"Y": 14.4, "Hf": 13.8, "Cu": 15.3}}, "structure": {"cell": {"a": 4.364, "b": 5.786, "c": 4.751}, "sites": [["Y", "1a", 0, 0, 0], ["Hf", "1d", 0.5, 0.5, 0.2954], ["Cu", "1b", 0, 0.5, 0.9599], ["Cu", "1c", 0.5, 0, 0.4083], ["Cu", "2g", 0, 0.2754, 0.4948], ["Cu", "2h", 0.5, 0.2834, 0.7944]], "relaxed_in": "r²SCAN", "starting_structure": "a calculated one from the Open Quantum Materials Database"}, "ground_state": {"method": "r²SCAN", "program": "our DFT code", "energy_above_hull_meV_per_atom": 64, "magnetic_order": "none"}, "run_times": {"this_property": ["Our DFT code, r²SCAN single point with Bader charges (8 atoms, 672 k-points): 60 s on 4 vCPUs (AMD EPYC)."]}}